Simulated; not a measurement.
{"material": "ZrBi on Si(111)", "family": "metallic compounds on silicon and germanium", "design": {"semiconductor": "Si", "face": "(111)", "contact": "ZrBi"}, "name": "ZrBi on Si(111)", "semiconductor": "Si", "semiconductor_face": "(111)", "contact": "ZrBi", "contact_structure": "relaxed from COD 8100032", "contact_space_group": "Cmcm", "spin": "none, so any magnetic order is left out", "terminating_element": null, "segregated_element": null, "method": "Periodic cells of alternating semiconductor and contact, each with two interfaces and its own orientation of the contact, which takes the strain. The learned potential PET-MAD chose each cell's endings and arrangement. Our DFT code then relaxed all but the semiconductor's middle in r²SCAN (PAW, 480 eV). A barrier joins r²SCAN's Fermi level to the bulk's HSE06 band edges through the electrostatic potential in that middle, with spin–orbit coupling in the valence edge. It and the interface energy are means of the cell's two interfaces. The interface energy is against the bulk semiconductor and the strained contact, whose strain energy is the learned potential's, at the chemical potentials given, which are in the middle of any range that is left free, and against the pure element for any added atoms. That with no reservoir has each cell at the potentials that favour it least, of those that the two crystals allow. A relaxation has settled once its forces are under 0.12 eV/Å and the next step promises under 0.03 eV, or once they are under 0.35 eV/Å and two steps have gained under 0.03 eV.", "check_against_measurements": {"summary": "This method failed its comparison with measurements on such contacts. Against published barriers of 12 compound contacts on Si and Ge, half of them sputtered nitrides and most with one reading, it was 0.30 eV off (root mean square). The difference between two contacts was 0.36 eV off, which is worse than the 0.26 eV of predicting none, and had the right sign in only 7 of 18 pairs that differ by 0.2 eV or more. Three of the nitrides, including the worst miss, had an amorphous layer at the interface, which the calculation lacks, but it fails without them too. SiGe and interface energies are unchecked. So these values are this method's, and aren't known to be a real contact's.", "properties": {}}, "notes": ["every interface is clean and at 0 K; the search lets the outer 3 to 4 Å of each crystal mix, which for a reactive metal can take up most or all of the contact, as that may be only 11 Å thick", "the search is short and can miss the lowest arrangement, and the barriers have no image lowering or band bending", "the k-mesh is shifted to leave out the zone's centre, so states at a band's very edge aren't sampled; a negative barrier means that the Fermi level lies in the band, and its size is rough", "VASP supplied the band edges' small steps from the k-mesh to the true extrema, and the spin–orbit shift"], "caution": "Some of these results are doubtful; see the notes after them.", "electron_barrier_eV": 0.38, "hole_barrier_eV": 0.74, "hse06_band_gap_eV": 1.12, "interface_energy_J_per_m2": 0.32, "interface_energy_with_no_reservoir_J_per_m2": 0.76, "values_are": "means over the cells", "cells_without_a_result": 0, "barrier_standard_error_eV": 0.14, "barrier_standard_error_is": "from the 0.14 eV by which such a contact's cells usually scatter", "chemical_potentials_against_the_elements_eV": {"Si": 0.0, "Zr": -0.48, "Bi": -0.48}, "cells": [{"contact_face": "(001)", "contact_strains_percent": [6.5, 2.8], "area_angstrom2": 115.3, "formula": "Bi50Si143Zr63", "electron_barrier_eV": 0.38, "hole_barrier_eV": 0.74, "interface_energy_J_per_m2": 0.32, "k_mesh": [4, 4, 1], "largest_force_eV_per_angstrom": 0.05, "relaxation_settled": true, "thickest_mixed_layer_angstrom": 4.5, "contact_atoms": 113, "contact_atoms_over_3.6_angstrom_from_the_semiconductors": 75, "structure_from_the_learned_potential": {"lattice_angstrom": [[11.539, 0.0, 0.0], [-5.77, 9.993, 0.0], [-2.029, -4.305, 49.961]], "species": ["Bi", "Bi", "Bi", "Si", "Zr", "Zr", "Bi", "Zr", "Zr", "Zr", "Bi", "Si", "Zr", "Zr", "Zr", "Zr", "Si", "Si", "Si", "Si", "Si", "Si", "Zr", "Zr", "Si", "Si", "Si", "Si", "Si", "Si", "Si", "Si", "Si", "Si", "Si", "Si", "Si", "Si", "Si", "Si", "Si", "Si", "Si", "Si", "Si", "Si", "Si", "Si", "Si", "Si", "Si", "Si", "Si", "Si", "Si", "Si", "Si", "Si", "Si", "Si", "Si", "Si", "Si", "Si", "Si", "Si", "Si", "Si", "Si", "Si", "Si", "Si", "Si", "Si", "Si", "Si", "Si", "Si", "Si", "Si", "Si", "Si", "Si", "Si", "Si", "Si", "Si", "Si", "Si", "Si", "Si", "Si", "Si", "Si", "Si", "Si", "Si", "Si", "Si", "Si", "Si", "Si", "Si", "Si", "Si", "Si", "Si", "Si", "Si", "Si", "Si", "Si", "Si", "Si", "Si", "Si", "Si", "Si", "Si", "Si", "Si", "Si", "Si", "Si", "Si", "Si", "Si", "Si", "Si", "Si", "Si", "Si", "Si", "Si", "Si", "Si", "Si", "Si", "Si", "Si", "Si", "Zr", "Si", "Si", "Si", "Si", "Si", "Si", "Si", "Si", "Si", "Si", "Si", "Si", "Si", "Si", "Zr", "Zr", "Zr", "Zr", "Zr", "Si", "Si", "Zr", "Zr", "Bi", "Si", "Zr", "Zr", "Zr", "Bi", "Zr", "Bi", "Si", "Bi", "Bi", "Zr", "Zr", "Zr", "Zr", "Zr", "Bi", "Bi", "Bi", "Bi", "Bi", "Bi", "Bi", "Bi", "Bi", "Bi", "Zr", "Zr", "Zr", "Zr", "Zr", "Bi", "Bi", "Bi", "Bi", "Bi", "Zr", "Zr", "Zr", "Zr", "Zr", "Zr", "Zr", "Zr", "Zr", "Zr", "Bi", "Bi", "Bi", "Bi", "Bi", "Bi", "Bi", "Bi", "Bi", "Bi", "Zr", "Zr", "Zr", "Zr", "Zr", "Bi", "Bi", "Bi", "Bi", "Bi", "Zr", "Zr", "Zr", "Zr", "Zr", "Zr", "Zr", "Zr", "Zr", "Zr", "Bi", "Bi", "Bi", "Bi", "Bi", "Bi", "Bi", "Bi", "Bi", "Bi", "Zr", "Zr", "Zr", "Zr", "Zr"], "cartesian_positions_angstrom": [[3.847, 5.64, -14.428], [-4.45, 7.765, -14.463], [-0.919, 9.656, -14.242], [0.526, 7.284, -14.258], [-0.308, 0.496, -14.243], [2.341, 2.332, -14.091], [8.458, 1.89, -14.241], [2.545, 8.857, -14.199], [-1.832, 6.338, -14.159], [6.858, 4.713, -14.096], [-0.163, 3.836, -14.107], [4.893, 2.963, -13.772], [1.663, 5.703, -12.488], [4.991, 7.638, -12.378], [-3.287, 9.54, -12.338], [6.413, 1.447, -12.142], [-2.894, 5.063, -11.976], [3.739, 2.084, -11.719], [0.442, 1.537, -11.806], [-1.893, 7.244, -11.544], [2.453, 8.013, -11.535], [6.194, 5.441, -11.469], [9.374, 0.454, -11.373], [-0.417, 3.975, -10.815], [2.444, 3.797, -10.702], [8.549, 3.008, -10.732], [-5.46, 9.519, -10.577], [4.446, 0.045, -10.58], [-4.115, 7.301, -10.579], [3.732, 6.019, -10.567], [0.225, 7.02, -10.537], [6.181, 3.415, -10.377], [1.086, 9.506, -10.321], [1.924, 3.344, -8.378], [9.528, 3.317, -8.41], [5.782, 9.954, -8.28], [3.939, 0.072, -8.266], [-3.87, 6.793, -8.267], [3.829, 6.587, -8.263], [0.005, 6.67, -8.232], [1.895, 9.924, -8.176], [5.799, 3.377, -8.107], [-0.037, 4.411, -7.558], [9.622, 1.117, -7.526], [1.937, 1.118, -7.531], [-1.909, 7.834, -7.474], [7.722, 4.54, -7.466], [5.718, 7.767, -7.442], [3.813, 4.419, -7.424], [1.941, 7.706, -7.417], [5.819, 1.149, -7.4], [7.693, 4.442, -5.104], [5.77, 7.773, -5.104], [9.616, 1.11, -5.104], [0.0, 4.442, -5.104], [-1.923, 7.773, -5.104], [1.923, 1.11, -5.104], [3.846, 4.442, -5.104], [1.923, 7.773, -5.104], [5.77, 1.11, -5.104], [-1.923, 5.552, -4.318], [-3.846, 8.883, -4.318], [0.0, 2.221, -4.318], [1.923, 5.552, -4.318], [0.0, 8.883, -4.318], [3.846, 2.221, -4.318], [5.77, 5.552, -4.318], [3.846, 8.883, -4.318], [7.693, 2.221, -4.318], [-1.923, 5.552, -1.963], [-3.846, 8.883, -1.963], [0.0, 2.221, -1.963], [1.923, 5.552, -1.963], [0.0, 8.883, -1.963], [3.846, 2.221, -1.963], [5.77, 5.552, -1.963], [3.846, 8.883, -1.963], [7.693, 2.221, -1.963], [0.0, 6.662, -1.178], [-1.923, 9.993, -1.178], [1.923, 3.331, -1.178], [3.846, 6.662, -1.178], [1.923, 9.993, -1.178], [5.77, 3.331, -1.178], [-3.846, 6.662, -1.178], [0.0, 0.0, -1.178], [-1.923, 3.331, -1.178], [0.0, 6.662, 1.178], [-1.923, 9.993, 1.178], [1.923, 3.331, 1.178], [3.846, 6.662, 1.178], [1.923, 9.993, 1.178], [5.77, 3.331, 1.178], [-3.846, 6.662, 1.178], [5.77, 9.993, 1.178], [-1.923, 3.331, 1.178], [1.923, 7.773, 1.963], [5.77, 1.11, 1.963], [3.846, 4.442, 1.963], [5.77, 7.773, 1.963], [9.616, 1.11, 1.963], [7.693, 4.442, 1.963], [-1.923, 7.773, 1.963], [1.923, 1.11, 1.963], [0.0, 4.442, 1.963], [1.923, 7.773, 4.318], [5.77, 1.11, 4.318], [3.846, 4.442, 4.318], [5.77, 7.773, 4.318], [9.616, 1.11, 4.318], [7.693, 4.442, 4.318], [-1.923, 7.773, 4.318], [1.923, 1.11, 4.318], [0.0, 4.442, 4.318], [3.846, 8.883, 5.104], [7.693, 2.221, 5.104], [5.77, 5.552, 5.104], [-3.846, 8.883, 5.104], [0.0, 2.221, 5.104], [-1.923, 5.552, 5.104], [0.0, 8.883, 5.104], [3.846, 2.221, 5.104], [1.923, 5.552, 5.104], [0.038, 8.914, 7.415], [1.891, 5.536, 7.418], [3.929, 8.932, 7.437], [7.755, 2.254, 7.448], [-3.789, 8.939, 7.457], [-1.994, 5.586, 7.483], [3.835, 2.201, 7.471], [5.772, 5.562, 7.514], [-0.092, 2.229, 7.561], [-0.02, 6.688, 8.115], [7.745, 0.009, 8.136], [3.774, 6.724, 8.171], [1.89, 3.324, 8.236], [5.792, 3.259, 8.244], [-1.835, 9.997, 8.305], [-3.888, 6.765, 8.308], [-5.689, 9.966, 8.366], [9.54, 3.443, 8.474], [4.066, 4.735, 9.993], [2.211, 9.489, 10.371], [0.185, 6.582, 10.409], [2.806, 7.152, 10.516], [1.618, 3.324, 10.586], [6.077, 2.902, 10.62], [4.242, 0.148, 10.644], [7.391, 7.222, 10.64], [-5.38, 9.378, 10.694], [-0.516, 4.411, 10.757], [8.583, 3.54, 10.75], [6.554, 5.124, 11.558], [4.054, 10.05, 11.712], [-0.762, 8.195, 11.744], [1.141, 1.378, 11.843], [3.723, 2.408, 12.129], [6.448, 0.558, 12.366], [-2.441, 5.901, 12.36], [1.711, 5.455, 12.486], [5.03, 7.477, 12.484], [2.122, 8.25, 12.566], [4.349, 4.962, 12.599], [-1.233, 2.598, 12.614], [-3.177, 9.08, 12.566], [7.873, 2.531, 14.341], [3.338, 3.853, 14.39], [0.098, 7.983, 14.35], [3.339, 9.904, 14.395], [1.343, 2.166, 14.446], [4.291, 0.729, 14.578], [6.111, 4.754, 14.502], [-0.505, 4.878, 14.566], [-3.899, 6.989, 14.444], [-5.342, 9.397, 14.682], [3.024, 7.023, 14.936], [6.555, 0.852, 16.523], [-1.517, 2.82, 16.524], [5.571, 7.041, 16.509], [1.908, 4.813, 16.496], [-2.827, 8.818, 16.433], [4.944, 3.829, 17.234], [-3.181, 5.694, 17.227], [3.654, 9.823, 17.374], [0.162, 7.82, 17.304], [1.38, 1.801, 17.375], [3.318, 6.506, 18.697], [-4.74, 8.544, 18.769], [7.886, 2.537, 18.712], [4.416, 0.525, 18.687], [-0.187, 4.498, 18.718], [1.541, 9.484, 19.593], [-0.739, 1.487, 19.604], [6.222, 5.509, 19.582], [2.799, 3.488, 19.54], [-1.898, 7.471, 19.566], [5.119, 3.384, 21.541], [-2.962, 5.376, 21.553], [3.941, 9.371, 21.559], [0.478, 7.371, 21.547], [1.654, 1.398, 21.548], [3.465, 6.227, 21.573], [-4.613, 8.22, 21.608], [8.068, 2.232, 21.58], [4.599, 0.225, 21.564], [0.014, 4.237, 21.582], [1.567, 9.492, 23.501], [-0.732, 1.506, 23.494], [6.2, 5.499, 23.506], [2.739, 3.504, 23.494], [-1.89, 7.488, 23.509], [3.306, 6.513, 24.444], [-4.776, 8.515, 24.467], [7.915, 2.516, 24.448], [4.456, 0.512, 24.441], [-0.16, 4.517, 24.447], [4.854, 3.813, 25.739], [-3.225, 5.815, 25.761], [3.695, 9.817, 25.735], [0.238, 7.814, 25.751], [1.394, 1.824, 25.728], [6.579, 0.839, 26.686], [-1.496, 2.838, 26.674], [5.43, 6.83, 26.685], [1.968, 4.837, 26.678], [-2.645, 8.836, 26.686], [3.056, 6.96, 28.628], [-5.018, 8.953, 28.634], [7.687, 2.951, 28.647], [4.2, 0.946, 28.647], [-0.409, 4.944, 28.634], [4.721, 4.106, 28.612], [-3.367, 6.113, 28.643], [9.324, 0.111, 28.607], [0.071, 8.093, 28.629], [1.238, 2.106, 28.598], [6.584, 0.807, 30.586], [-1.496, 2.866, 30.642], [5.443, 6.837, 30.592], [1.996, 4.824, 30.556], [-2.694, 8.863, 30.654], [4.914, 3.794, 31.471], [-3.19, 5.842, 31.515], [3.736, 9.802, 31.466], [0.199, 7.764, 31.501], [1.401, 1.804, 31.451], [3.322, 6.518, 32.81], [-4.814, 8.518, 32.949], [7.928, 2.503, 32.846], [4.477, 0.485, 32.883], [-0.116, 4.527, 32.856], [1.586, 9.49, 33.603], [-0.646, 1.393, 33.739], [6.242, 5.506, 33.701], [2.75, 3.473, 33.62], [-1.876, 7.447, 33.88]]}, "structure_relaxed_in_r2scan": {"lattice_angstrom": [[11.539, 0.0, 0.0], [-5.77, 9.993, 0.0], [-2.05, -4.233, 49.934]], "species": ["Bi", "Bi", "Bi", "Si", "Zr", "Zr", "Bi", "Zr", "Zr", "Zr", "Bi", "Si", "Zr", "Zr", "Zr", "Zr", "Si", "Si", "Si", "Si", "Si", "Si", "Zr", "Zr", "Si", "Si", "Si", "Si", "Si", "Si", "Si", "Si", "Si", "Si", "Si", "Si", "Si", "Si", "Si", "Si", "Si", "Si", "Si", "Si", "Si", "Si", "Si", "Si", "Si", "Si", "Si", "Si", "Si", "Si", "Si", "Si", "Si", "Si", "Si", "Si", "Si", "Si", "Si", "Si", "Si", "Si", "Si", "Si", "Si", "Si", "Si", "Si", "Si", "Si", "Si", "Si", "Si", "Si", "Si", "Si", "Si", "Si", "Si", "Si", "Si", "Si", "Si", "Si", "Si", "Si", "Si", "Si", "Si", "Si", "Si", "Si", "Si", "Si", "Si", "Si", "Si", "Si", "Si", "Si", "Si", "Si", "Si", "Si", "Si", "Si", "Si", "Si", "Si", "Si", "Si", "Si", "Si", "Si", "Si", "Si", "Si", "Si", "Si", "Si", "Si", "Si", "Si", "Si", "Si", "Si", "Si", "Si", "Si", "Si", "Si", "Si", "Si", "Si", "Si", "Si", "Si", "Zr", "Si", "Si", "Si", "Si", "Si", "Si", "Si", "Si", "Si", "Si", "Si", "Si", "Si", "Si", "Zr", "Zr", "Zr", "Zr", "Zr", "Si", "Si", "Zr", "Zr", "Bi", "Si", "Zr", "Zr", "Zr", "Bi", "Zr", "Bi", "Si", "Bi", "Bi", "Zr", "Zr", "Zr", "Zr", "Zr", "Bi", "Bi", "Bi", "Bi", "Bi", "Bi", "Bi", "Bi", "Bi", "Bi", "Zr", "Zr", "Zr", "Zr", "Zr", "Bi", "Bi", "Bi", "Bi", "Bi", "Zr", "Zr", "Zr", "Zr", "Zr", "Zr", "Zr", "Zr", "Zr", "Zr", "Bi", "Bi", "Bi", "Bi", "Bi", "Bi", "Bi", "Bi", "Bi", "Bi", "Zr", "Zr", "Zr", "Zr", "Zr", "Bi", "Bi", "Bi", "Bi", "Bi", "Zr", "Zr", "Zr", "Zr", "Zr", "Zr", "Zr", "Zr", "Zr", "Zr", "Bi", "Bi", "Bi", "Bi", "Bi", "Bi", "Bi", "Bi", "Bi", "Bi", "Zr", "Zr", "Zr", "Zr", "Zr"], "cartesian_positions_angstrom": [[3.824, 5.598, -14.42], [-4.495, 7.742, -14.409], [-0.927, 9.711, -14.236], [0.478, 7.323, -14.296], [-0.326, 0.466, -14.298], [2.325, 2.414, -14.012], [8.471, 1.884, -14.295], [2.524, 8.874, -14.176], [-1.872, 6.38, -14.208], [6.89, 4.69, -14.112], [-0.184, 3.867, -14.125], [4.9, 2.949, -13.806], [1.623, 5.767, -12.525], [4.941, 7.584, -12.337], [-3.3, 9.504, -12.334], [6.479, 1.462, -12.216], [-2.844, 5.072, -11.997], [3.858, 2.024, -11.764], [0.495, 1.415, -11.841], [-1.9, 7.298, -11.555], [2.342, 8.043, -11.497], [6.231, 5.426, -11.483], [9.364, 0.454, -11.516], [-0.289, 3.796, -10.929], [2.559, 3.776, -10.778], [8.612, 3.026, -10.731], [-5.527, 9.48, -10.529], [4.503, -0.029, -10.592], [-4.142, 7.339, -10.598], [3.733, 5.937, -10.582], [0.184, 6.888, -10.564], [6.261, 3.418, -10.39], [1.156, 9.63, -10.264], [1.935, 3.338, -8.423], [9.529, 3.348, -8.412], [5.778, 9.956, -8.243], [3.928, 0.051, -8.282], [-3.881, 6.79, -8.286], [3.818, 6.591, -8.296], [0.003, 6.683, -8.235], [1.878, 9.952, -8.092], [5.79, 3.367, -8.132], [-0.024, 4.421, -7.553], [9.619, 1.138, -7.518], [1.941, 1.122, -7.535], [-1.917, 7.822, -7.474], [7.708, 4.536, -7.47], [5.712, 7.759, -7.438], [3.809, 4.425, -7.438], [1.935, 7.716, -7.416], [5.778, 1.153, -7.385], [7.693, 4.442, -5.104], [5.77, 7.773, -5.104], [9.616, 1.11, -5.104], [0.0, 4.442, -5.104], [-1.923, 7.773, -5.104], [1.923, 1.11, -5.104], [3.846, 4.442, -5.104], [1.923, 7.773, -5.104], [5.77, 1.11, -5.104], [-1.923, 5.552, -4.318], [-3.846, 8.883, -4.318], [0.0, 2.221, -4.318], [1.923, 5.552, -4.318], [0.0, 8.883, -4.318], [3.846, 2.221, -4.318], [5.77, 5.552, -4.318], [3.846, 8.883, -4.318], [7.693, 2.221, -4.318], [-1.923, 5.552, -1.963], [-3.846, 8.883, -1.963], [0.0, 2.221, -1.963], [1.923, 5.552, -1.963], [0.0, 8.883, -1.963], [3.846, 2.221, -1.963], [5.77, 5.552, -1.963], [3.846, 8.883, -1.963], [7.693, 2.221, -1.963], [0.0, 6.662, -1.178], [-1.923, 9.993, -1.178], [1.923, 3.331, -1.178], [3.846, 6.662, -1.178], [1.923, 9.993, -1.178], [5.77, 3.331, -1.178], [-3.846, 6.662, -1.178], [0.0, 0.0, -1.178], [-1.923, 3.331, -1.178], [0.0, 6.662, 1.178], [-1.923, 9.993, 1.178], [1.923, 3.331, 1.178], [3.846, 6.662, 1.178], [1.923, 9.993, 1.178], [5.77, 3.331, 1.178], [-3.846, 6.662, 1.178], [5.77, 9.993, 1.178], [-1.923, 3.331, 1.178], [1.923, 7.773, 1.963], [5.77, 1.11, 1.963], [3.846, 4.442, 1.963], [5.77, 7.773, 1.963], [9.616, 1.11, 1.963], [7.693, 4.442, 1.963], [-1.923, 7.773, 1.963], [1.923, 1.11, 1.963], [0.0, 4.442, 1.963], [1.923, 7.773, 4.318], [5.77, 1.11, 4.318], [3.846, 4.442, 4.318], [5.77, 7.773, 4.318], [9.616, 1.11, 4.318], [7.693, 4.442, 4.318], [-1.923, 7.773, 4.318], [1.923, 1.11, 4.318], [0.0, 4.442, 4.318], [3.846, 8.883, 5.104], [7.693, 2.221, 5.104], [5.77, 5.552, 5.104], [-3.846, 8.883, 5.104], [0.0, 2.221, 5.104], [-1.923, 5.552, 5.104], [0.0, 8.883, 5.104], [3.846, 2.221, 5.104], [1.923, 5.552, 5.104], [0.029, 8.904, 7.422], [1.913, 5.547, 7.41], [3.94, 8.937, 7.445], [7.765, 2.242, 7.448], [-3.788, 8.927, 7.462], [-1.991, 5.575, 7.489], [3.871, 2.201, 7.458], [5.783, 5.563, 7.519], [-0.068, 2.227, 7.549], [-0.014, 6.672, 8.118], [7.741, -0.005, 8.135], [3.782, 6.74, 8.199], [1.922, 3.324, 8.193], [5.822, 3.257, 8.266], [-1.843, 10.002, 8.324], [-3.886, 6.755, 8.338], [-5.674, 9.973, 8.383], [9.559, 3.419, 8.449], [4.14, 4.754, 10.052], [2.237, 9.453, 10.372], [0.186, 6.59, 10.412], [2.701, 7.106, 10.491], [1.773, 3.312, 10.527], [6.064, 2.861, 10.657], [4.238, 0.184, 10.66], [7.394, 7.175, 10.68], [-5.346, 9.393, 10.722], [-0.352, 4.381, 10.846], [8.803, 3.531, 10.744], [6.623, 5.013, 11.646], [4.059, 10.027, 11.732], [-0.764, 8.198, 11.757], [1.204, 1.407, 11.844], [3.76, 2.439, 12.177], [6.492, 0.582, 12.356], [-2.463, 5.904, 12.427], [1.744, 5.418, 12.48], [5.08, 7.516, 12.556], [1.988, 8.22, 12.567], [4.412, 5.005, 12.656], [-1.149, 2.59, 12.674], [-3.199, 9.055, 12.567], [7.92, 2.533, 14.307], [3.392, 3.892, 14.449], [0.012, 7.922, 14.382], [3.342, 9.859, 14.396], [1.447, 2.166, 14.434], [4.366, 0.689, 14.52], [6.154, 4.733, 14.564], [-0.475, 4.844, 14.577], [-3.886, 6.999, 14.517], [-5.33, 9.428, 14.683], [2.972, 7.03, 14.948], [6.601, 0.868, 16.491], [-1.481, 2.796, 16.524], [5.519, 7.075, 16.532], [1.895, 4.835, 16.511], [-2.824, 8.92, 16.428], [4.94, 3.852, 17.242], [-3.216, 5.756, 17.262], [3.675, 9.824, 17.361], [0.154, 7.87, 17.312], [1.411, 1.83, 17.372], [3.274, 6.561, 18.69], [-4.79, 8.635, 18.748], [7.909, 2.549, 18.693], [4.448, 0.571, 18.669], [-0.209, 4.534, 18.71], [1.554, 9.498, 19.566], [-0.719, 1.508, 19.573], [6.191, 5.601, 19.56], [2.781, 3.541, 19.522], [-1.939, 7.527, 19.541], [5.08, 3.483, 21.52], [-3.015, 5.467, 21.542], [3.901, 9.462, 21.55], [0.426, 7.463, 21.529], [1.616, 1.5, 21.54], [3.442, 6.324, 21.572], [-4.654, 8.327, 21.594], [8.04, 2.314, 21.574], [4.552, 0.296, 21.56], [-0.017, 4.332, 21.586], [1.558, 9.526, 23.518], [-0.737, 1.538, 23.511], [6.187, 5.538, 23.524], [2.729, 3.546, 23.507], [-1.895, 7.529, 23.523], [3.288, 6.542, 24.445], [-4.779, 8.543, 24.466], [7.906, 2.542, 24.451], [4.45, 0.547, 24.443], [-0.171, 4.541, 24.455], [4.865, 3.807, 25.713], [-3.211, 5.804, 25.733], [3.708, 9.805, 25.716], [0.25, 7.804, 25.724], [1.411, 1.816, 25.708], [6.584, 0.819, 26.657], [-1.486, 2.812, 26.647], [5.437, 6.812, 26.647], [1.977, 4.82, 26.65], [-2.635, 8.812, 26.656], [3.096, 6.889, 28.615], [-4.979, 8.88, 28.626], [7.721, 2.889, 28.628], [4.23, 0.88, 28.634], [-0.37, 4.876, 28.62], [4.762, 4.044, 28.589], [-3.334, 6.04, 28.622], [9.373, 0.062, 28.594], [0.063, 8.02, 28.604], [1.256, 2.016, 28.585], [6.573, 0.814, 30.575], [-1.498, 2.871, 30.623], [5.456, 6.828, 30.585], [1.989, 4.808, 30.559], [-2.708, 8.869, 30.664], [4.915, 3.794, 31.463], [-3.2, 5.853, 31.512], [3.729, 9.805, 31.466], [0.218, 7.793, 31.49], [1.39, 1.805, 31.452], [3.31, 6.528, 32.757], [-4.854, 8.516, 32.959], [7.897, 2.577, 32.807], [4.445, 0.534, 32.851], [-0.141, 4.556, 32.849], [1.552, 9.578, 33.57], [-0.705, 1.459, 33.718], [6.203, 5.526, 33.704], [2.743, 3.504, 33.599], [-1.867, 7.498, 33.819]]}}], "notes_on_the_results": {"notes": ["in its cell the two crystals have mixed, so the interface isn't abrupt: the barrier there is that of the mixed layer found, and not of the contact's own crystal and face, and the interface energy includes the heat of that reaction, as far as this thin cell and short search let it go", "the search could add or remove atoms at the chemical potentials given, as if from a reservoir, and the interface energy includes what that gained; had the two crystals been their only source, with pure elements left over, the same cells would give 0.76 J/m², or less if those elements reacted in turn"]}, "run_times": ["structure search with the learned potential PET-MAD (256 atoms): 1,388 s on 16 vCPUs (AMD EPYC).", "r²SCAN relaxation in our DFT code (256 atoms): 305 s on 60 vCPUs (AMD EPYC).", "r²SCAN single point in our DFT code (256 atoms): 1,100 s on 60 vCPUs (AMD EPYC)."]}